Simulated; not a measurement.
{"formula": "TaC", "space_group": "Fm-3m", "property": "relaxed structure and ground state", "method": {"name": "PBEsol", "program": "dft", "in_general": "The crystal is relaxed with density functional theory in a plane-wave PAW code, using PBEsol, a GGA functional, with spin. DFT starts from a learned potential's guess (PET-MAD or PET-OMat) where that lies near the starting structure, and from the starting structure too where the guess goes far. A few collinear magnetic orders are tried wherever a moment survives, and the relaxation keeps the starting symmetry unless such an order lowers it. All this is at 0 K, for perfectly ordered crystals, without zero-point energy, spin–orbit coupling, a Hubbard U or long-range dispersion forces."}, "structure": {"cell": {"a": 4.44}, "sites": [["Ta", "4a", 0, 0, 0], ["C", "4b", 0.5, 0.5, 0.5]], "relaxed_in": "PBEsol", "starting_structure": "a measured one from the Crystallography Open Database", "before_relaxation": {"space_group": "Fm-3m", "cell": {"a": 4.454}, "sites": [["Ta", "4a", 0, 0, 0], ["C", "4b", 0.5, 0.5, 0.5]]}}, "values": {"volume_Å3_per_atom": 10.94, "density_g_per_cm3": 14.65, "formation_energy_eV_per_atom": -0.676, "band_gap_eV": 0.0, "magnetic_order": "none"}, "measured": ["Measured at an unlisted temperature: a = 4.454 Å (Wyckoff, Crystal Structures, volume 1, 1963; COD 9008731). The relaxed volume is 0.9% smaller."], "notes_on_the_results": {"notes": ["Relaxed TaC: space group Fm-3m, 2 atoms in the primitive cell, 10.94 Å³ per atom, 14.65 g/cm³", "Neighbours: Ta has 6 C at 2.22 Å and 12 Ta at 3.14 Å [TaC₆ octahedron]. C has 6 Ta at 2.22 Å.", "Formation energy: −0.676 eV per atom, from bcc Ta (space group Im-3m) and graphite (space group P6_3/mmc).", "Magnetism: no moments. No lower state came from starting with parallel spins.", "Band gap (PBEsol): none, so it is a metal. The density of states at the Fermi level, averaged over about 0.1 eV, is 0.31 per eV per atom."]}, "run_times": {"this_calculation": ["PBEsol single point, 4 runs (2 atoms): from 1 s (7×7×7 k-mesh, spin-polarised) to 2 s (13×13×13 k-mesh, spin-polarised, light settings) on 4 vCPUs (AMD EPYC), summing to 5 s.", "PBEsol relaxation, 2 runs (2 atoms): 4 s (16×16×16 k-mesh, 5 steps) and 6 s (21×21×21 k-mesh, 4 steps) on 4 vCPUs (AMD EPYC).", "PBEsol single point with band energies (2 atoms, 2,000 k-points, bands at 298 k-points): 2 s on 4 vCPUs (AMD EPYC).", "Together these used 68 vCPU-seconds."]}}